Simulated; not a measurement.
{"formula": "Sr3Pd6As4P2", "space_group": "Immm", "property": "band gap", "method": {"name": "HSE06, without phonons or spin–orbit coupling", "program": "dft", "known_error": "In our tests HSE06 closed several narrow gaps, of up to 0.3 eV, and an optical one of 0.75 eV. A zero can also be false where the real crystal has a lower symmetry."}, "structure": {"cell": {"a": 4.336, "b": 10.082, "c": 13.177}, "sites": [["Sr", "2a", 0, 0, 0], ["Sr", "4i", 0, 0, 0.3273], ["Pd", "4h", 0, 0.2282, 0.5], ["Pd", "8l", 0, 0.2571, 0.1485], ["As", "8l", 0, 0.3731, 0.3296], ["P", "4g", 0, 0.3902, 0]], "relaxed_in": "r²SCAN", "starting_structure": "a calculated one, made by putting other elements into a structure from the Materials Project or the Crystallography Open Database and relaxing it with the learned potential PET-OMat"}, "values": {"band_gap_eV": 0.0}, "ground_state": {"method": "r²SCAN", "program": "dft", "energy_above_hull_meV_per_atom": 0, "band_gap_eV": 0.0, "magnetic_order": "none"}, "run_times": {"this_property": ["HSE06 single point with band energies (15 atoms, 81 k-points, bands at 10 k-points): 60 s on 16 vCPUs (AMD EPYC)."]}}